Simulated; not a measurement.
{"formula": "SrZnGa2Al", "space_group": "I-4m2", "property": "optical response and colour of a metal", "method": {"name": "r²SCAN", "program": "dft", "known_error": "In our tests on 21 metals, its reflectance near 633 nm missed the measured one by 4 percentage points in the median, but by 19 to 28 in copper, TiN and AuAl₂, and in an earlier test by 38 in VN."}, "notes": ["The spectrum is that of independent particles, without local fields or spin–orbit coupling. The free electrons' damping isn't calculated, but taken as 0.1 eV. The transitions between bands are smeared by 0.1 eV, and their lifetimes, which would smooth peaks and dips, are left out.", "A reflectance is a flat surface's at normal incidence, and the colour is that of its mirror reflection in daylight. They and ε are means over polarisations. The film is free-standing and has that mean ε, and the sunlight is AM1.5G. The sphere is far smaller than the wavelength, and a value for a range is a mean over photon energy. The dip is the lowest clear local minimum from 390 to 750 nm, and its place is only rough.", "The lowest plasmon is taken as the first energy at which ε₁ rises through zero with an ε₂ under 2, or under 5 if that zero is sharp. The strongest peak of energy loss can lie far higher. Over 8 eV ε₁ often grazes zero, so the plasmon can be many eV wide, and another zero could have counted. Its energy hasn't been tested against measurement."], "structure": {"cell": {"a": 4.286, "c": 11.111}, "sites": [["Sr", "2a", 0, 0, 0], ["Zn", "2c", 0, 0.5, 0.25], ["Ga", "4e", 0, 0, 0.3847], ["Al", "2d", 0, 0.5, 0.75]], "relaxed_in": "r²SCAN", "starting_structure": "a calculated one from the Alexandria database"}, "values": {"unscreened_plasma_energy_of_free_electrons_eV": 4.9, "least_unscreened_plasma_energy_over_polarisations_eV": 3.33, "polarisation_of_plasmon_and_onset": "across c", "lowest_plasmon_eV": 12.9, "interband_onset_eV": null, "reflectance_percent": {"450 nm": 54, "550 nm": 58, "633 nm": 51, "650 nm": 50}, "permittivity_at_633_nm": {"ε1": 11, "ε2": 23}, "dip_in_reflectance": {"wavelength_nm": 440, "reflectance_percent": 53}, "interband_ε2": {"0.5 eV": 19, "0.75 eV": 20, "1 eV": 17, "1.25 eV": 17, "1.5 eV": 20, "2 eV": 23, "3 eV": 21, "5 eV": 5.5}, "colour_CIELAB": {"L*": 80, "a*": -6, "b*": 1, "C*": 6}, "sunlight_absorbed_by_an_opaque_piece_percent": 44, "daylight_through_a_10_nm_film_percent": 16, "width_of_hyperbolic_range_eV": 0.0, "absorption_of_a_small_sphere_in_water_um2_per_um3": {"400 to 700 nm": 11, "700 to 1350 nm": 6.3}, "mean_interband_ε2_from_800_to_2500_nm": 19}, "ground_state": {"method": "r²SCAN", "program": "dft", "energy_above_hull_meV_per_atom": 0, "magnetic_order": "none"}, "notes_on_the_results": {"notes": ["The free electrons' plasma energy is 4.90 eV (5.5 across c and 3.3 along c). The plasmon is given for light polarised across c, where the crystal conducts best. That polarisation's ε₁ first rises through zero at 1.30 eV, but with an ε₂ of 12 that is too damped to count as a plasmon. The lowest zero that is sharp, or has little loss, is the plasmon at 12.90 eV.", "Up to 8 eV, the mean ε₂ of the transitions between bands has local peaks of 21 at 0.6 eV and 29 at 2.3 eV. For light polarised across c, the ε₂ of the transitions between bands is already over 1 at 0.3 eV, the lowest energy that is looked at, so no onset is given. A clear window, in which it stays under 1 just above the plasmon, is looked for only where the plasmon lies under 5 eV.", "At 633 nm, by axis, ε is 13 + 18i across c and 6.2 + 31i along c. Depending on the polarisation, it reflects 47% across c and 58% along c, a contrast of 11 points.", "Between 0.5 and 5 eV, a small sphere of it in water absorbs with its most prominent peak at 1.25 eV, where its cross-section for each volume is 8.0 μm² per μm³ and ε is −2.3 + 12i for the polarisation that absorbs most. By 5 eV that cross-section has risen further, to 81. The sphere's plasmon needs ε₁ near −3.5 and a small ε₂.", "From 0.51 eV to 1.30 eV, ε₁ is negative for one polarisation and positive for another, and that is the widest of several such stretches. But to count as hyperbolic it has to be larger in size than ε₂ in both, and no such range is 0.05 eV wide. Within that stretch it comes nearest at 0.96 eV, where ε is −18 + 18i across c and 23 + 23i along c."]}, "run_times": {"this_property": ["r²SCAN single point with independent-particle optics (5 atoms, 576 k-points, 35 empty bands): 2.4 min on 4 vCPUs (AMD EPYC)."]}}